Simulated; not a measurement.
{"step": "CH2C(O)CHCHCHCH* + O* → CH2C(O)CHCCHCH* + OH*", "face": "Rh(111)", "about": "Part of a network of reactions for the thermal atomic layer deposition of Rh on itself. The slab was cut from the crystal at rev-vdW-DF2's lattice (a = 3.811 Å), and is 6.6 Å thick, with its lowest 50% of atoms held. In rev-vdW-DF2's tests of this slab with Cl, CO and an adatom, a finer k-mesh than the energies' moved an energy of adsorption by up to 0.01 eV (0.6%), a wider cell (where the site was the same) by 0.04 eV (2.1%), and more held layers by 0.06 eV (3.0%), where the percentages are of those energies' mean size. The clean slab has no moment in rev-vdW-DF2, but r²SCAN+rVV10 has a magnetic state that is 3 meV an atom lower, which isn't used.", "method": "Plane-wave PAW DFT in our DFT code. rev-vdW-DF2 made the structures and vibrations, from starts that learned potentials proposed, and r²SCAN+rVV10, optB88-vdW and RPBE are single points on those structures. optB88-vdW is close kin to rev-vdW-DF2, so their agreement shows little, and RPBE has no dispersion, so it binds large fragments too weakly. A star marks what is adsorbed. Each fragment is alone in its cell on a clean face, where a film that grows is crowded and rough. Energies are electronic, with no zero-point energy unless they say so. The slab is Rh64, with its lowest 32 atoms held, in a cell of 1.01 nm² by 22.5 Å, with a dipole correction. Its k-mesh is 2×2 shifted for structures and 3×3 shifted for energies, which are extrapolated from a Gaussian smearing of 0.2 eV. Each energy had a search for lower electronic states. rev-vdW-DF2's also tested for a magnet, and the other methods have spin only where it found one. Wavenumbers are with the slab held still, so by the reduced mass the stretch of a bond to one of its atoms is too low, by up to about half where that atom is much the lighter. Reactants and products are each at their lowest found, and apart, from runs that aren't among those timed here. Atoms count as bonded within 1.22 times the sum of their covalent radii plus 0.1 Å, and hollows of different stacking aren't told apart.", "search": "The learned potential PET-MAD began 18 scans and 40 guesses with the bonds half made, and refined the lowest, which it also tried at 24 other places. Another learned potential climbed from 32 copies of the lowest tops. DFT tried 4 of the lowest paths, and a lower one may exist. Moves between sites and conformers are taken to be faster than the step. One calculator jumped between all these structures, which is the likely cause of any warning on its trajectory's energy.", "known_errors": ["Against 15 barriers of small molecules on Ru, Rh, Ir and NiAl, derived from measurements (three are those of functionals that match molecular beams, one of them RPBE), the mean absolute error was 0.41 eV (46% of the mean size) in rev-vdW-DF2, 0.50 (55%) in r²SCAN+rVV10, 0.35 (39%) in optB88-vdW and 0.16 (18%) in RPBE. On average rev-vdW-DF2 put the 7 from the gas 0.56 eV (77%) too low, the 5 splittings on the surface 0.29 eV (31%) too low and the 3 recombinations 0.28 eV (22%) too high. In rev-vdW-DF2, 29 differences between them of over 0.2 eV (0.87 on average) were 58% off, and 86% had the right sign. So rev-vdW-DF2 missed our pass mark (0.2 eV and 25%, with differences under 50% off and 85% right in sign). RPBE met it. Trends between faces are barely tested. No measured case had a halogen, a precursor or a large ligand, or was on Mo or a silicide.", "A random 162 steps were searched again on PET-MAD alone, about three times as hard and from another seed. In rev-vdW-DF2 its top was over 0.1 eV lower (about 14% of a typical barrier) in 24, and that much higher in 11. Only 10 of the lower ones were converged saddles that lead to the products, and those were at most 0.5 eV lower.", "As a test of the program alone, VASP made r²SCAN+rVV10 single points on the same structures for 1099 steps of smaller fragments without spin. Its barriers differed from our DFT code's by a mean 0.004 eV (0.6% of their mean size), and by at most 0.03."], "outcome": "The top is a saddle that was converged on DFT's forces, with a negative curvature along its mode. DFT relaxations from its two sides gave the structures before and after it. Those could stop at 0.05 eV/Å, so either may be a shelf and no true minimum.", "top_above_the_reactants_eV": {"rev-vdW-DF2": 1.51, "r²SCAN+rVV10": 1.56, "optB88-vdW": 1.58, "RPBE": 1.62, "range": "0.11 eV, 7% of their mean size (0.07 eV without RPBE)"}, "reaction_energy_eV": {"rev-vdW-DF2": 0.22, "r²SCAN+rVV10": 0.1, "optB88-vdW": 0.29, "RPBE": 0.3, "range": "0.20 eV, 88% of their mean size (0.19 eV without RPBE)", "signs": "agree"}, "rates": {"about": "By transition-state theory, at kT/h over the highest in free energy of the top and the two sides, with no tunnelling, diffusion or count of equivalent paths. Where two fragments meet, a constant is per site, and is to be multiplied by both coverages. The adsorbate's atoms vibrate harmonically on a rigid slab, with imaginary modes and those under 50 cm⁻¹ raised to that, which understates the entropy of what is loosely bound.", "°C": [200, 300, 400], "forward": {"rev-vdW-DF2_zero_point_change_to_the_top_eV": -0.19, "rev-vdW-DF2_prefactor_over_the_top_at_300_°C_per_s": "1.8e+13", "log10_rate_constant_per_s": {"rev-vdW-DF2": [-0.9, 1.6, 3.4], "r²SCAN+rVV10": [-1.5, 1.2, 3.1], "optB88-vdW": [-1.7, 1.0, 2.9], "RPBE": [-2.1, 0.6, 2.6], "range": [1.2, 1.0, 0.8], "range_without_RPBE": [0.8, 0.6, 0.5]}}, "backward": {"rev-vdW-DF2_zero_point_change_to_the_top_eV": -0.14, "rev-vdW-DF2_prefactor_over_the_top_at_300_°C_per_s": "6.7e+12", "log10_rate_constant_per_s": {"rev-vdW-DF2": [0.6, 2.8, 4.3], "r²SCAN+rVV10": [-1.2, 1.2, 3.0], "optB88-vdW": [0.5, 2.7, 4.2], "RPBE": [0.3, 2.5, 4.1], "range": [1.8, 1.6, 1.3], "range_without_RPBE": [1.8, 1.6, 1.3]}}}, "in_rev-vdW-DF2": {"apart": {"CH2C(O)CHCHCHCH*": "C to 2 Rh; C to 1 Rh (×5); O to 1 Rh", "O*": "O to 3 Rh", "CH2C(O)CHCCHCH*": "C to 3 Rh (×2); C to 1 Rh (×4); O to 1 Rh", "OH*": "O to 3 Rh"}, "along_the_path": {"before": {"eV_against_the_top_on_the_structures_mesh": -1.18, "parting_C5–H6_Å": 1.1, "forming_H6–O14_Å": 2.26, "bonded": "C to 3 Rh; C to 1 Rh (×4); O to 1 Rh; O to 3 Rh"}, "top": {"eV_against_the_top_on_the_structures_mesh": 0.0, "parting_C5–H6_Å": 1.5, "forming_H6–O14_Å": 1.25, "bonded": "C to 3 Rh; C to 1 Rh (×5); H to 1 Rh; O to 1 Rh; O to 3 Rh"}, "after": {"eV_against_the_top_on_the_structures_mesh": -1.09, "parting_C5–H6_Å": 2.86, "forming_H6–O14_Å": 0.98, "bonded": "C to 3 Rh (×2); C to 1 Rh (×4); O to 1 Rh; O to 2 Rh"}}, "at_the_top": {"bonds_to_the_slab_Å": {"C1–Rh(s)": [2.0, 2.18, 2.5], "C3–Rh(s)": [2.21], "C5–Rh(s)": [2.17], "H6–Rh(s)": [2.0], "C7–Rh(s)": [2.17], "C9–Rh(s)": [2.54], "C10–Rh(s)": [2.14], "O13–Rh(s)": [2.06], "O14–Rh(s)": [2.09, 2.09, 2.17]}, "own_bonds_Å": {"C1–C3": 1.43, "C3–C5": 1.44, "C5–C7": 1.45, "C7–C9": 1.47, "C9–C10": 1.46, "C9–O13": 1.3, "H6–O14": 1.25}, "bader_charge_e": -1.33, "bader_charges_e": {"C1": -0.25, "C3": -0.07, "C5": -0.23, "C7": -0.1, "C9": 0.69, "C10": -0.11, "O13": -1.04, "O14": -0.87}, "work_function_eV": {"clean": 5.43, "with_it": 4.84}, "d_band_centre_of_the_bonded_atoms_when_clean_eV": -1.77, "largest_move_of_a_slab_atom_Å": 0.13, "wavenumbers_cm-1": "1708i 95 116 176 230 268 287 315 328 351 365 384 397 420 446 506 542 623 626 707 722 798 861 894 929 977 991 1045 1120 1139 1178 1196 1261 1321 1355 1375 1408 2853 2967 2988 2997 3069", "structure_Å": "C1 0.00 0.00 1.62; H2 -0.16 0.95 2.17; C3 0.97 -0.88 2.20; H4 1.62 -0.48 2.99; C5 1.09 -2.28 1.89; H6 -0.19 -3.06 1.93; C7 2.37 -2.90 2.17; H8 3.12 -2.32 2.72; C9 2.57 -4.36 2.15; C10 3.90 -4.94 2.24; H11 3.91 -5.96 2.65; H12 4.68 -4.29 2.66; O13 1.52 -5.13 2.06; O14 -1.21 -3.59 1.46; Rh(s) -1.22 -0.42 0.09; Rh(s) 1.53 -0.39 0.11; Rh(s) 0.16 1.92 0.02; Rh(s) 0.17 -2.78 -0.01; Rh(s) 2.87 -2.77 0.06; Rh(s) 1.49 -5.18 0.01; Rh(s) 4.21 -5.11 0.13; Rh(s) -2.55 -2.76 0.08; Rh(s) -1.21 -5.14 0.05"}}, "run_times": ["a search for a fragment's poses with the learned potential PET-MAD (77 atoms): 1,042 s on 16 vCPUs (Intel Xeon).", "a search for a step's saddles with the learned potential PET-MAD (78 atoms): 434 s on 16 vCPUs (AMD EPYC).", "rev-vdW-DF2 search for a saddle and its ends in our DFT code, with the learned potential PET-MAD choosing the steps, 2 runs (78 atoms): 539 to 578 s each on 16 vCPUs (AMD EPYC).", "rev-vdW-DF2 relaxation of a slab in our DFT code (64 atoms): 27 s on 16 vCPUs (AMD EPYC).", "rev-vdW-DF2 single point on a slab in our DFT code, with a search for lower electronic states, 3 runs (64 to 78 atoms): 21 to 1,073 s each on 16 vCPUs (AMD EPYC, Intel Xeon).", "r²SCAN+rVV10 single point on a slab in our DFT code, with a search for lower electronic states, 2 runs (64 to 78 atoms): 103 to 157 s each on 16 vCPUs (AMD EPYC).", "optB88-vdW single point on a slab in our DFT code, with a search for lower electronic states, 2 runs (64 to 78 atoms): 43 to 191 s each on 16 vCPUs (AMD EPYC, Intel Xeon).", "RPBE single point on a slab in our DFT code, with a search for lower electronic states, 2 runs (64 to 78 atoms): 26 to 35 s each on 16 vCPUs (AMD EPYC).", "searches for saddles and their ends with a learned potential, and not DFT (78 atoms): 15 s on one shared H100.", "rev-vdW-DF2 force constants of an adsorbate by finite differences in our DFT code, 3 runs (78 atoms): 706 to 1,233 s each on 16 vCPUs (Intel Xeon)."]}